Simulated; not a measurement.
{"formula": "Ba3CaMg", "space_group": "Cmcm", "property": "electric field gradients and quadrupole couplings", "method": {"name": "r²SCAN", "program": "dft", "known_error": "In our tests on 74 crystals, none a known magnet or with a U, 83 quadrupole couplings lay typically 10% from the measured ones, but small ones can be far off, and in four salts with nearly degenerate d orbitals Fe's Mössbauer splittings were mostly 1.6 to 3 times too large."}, "notes": ["The gradients are for atoms at rest. Vzz is the tensor's principal value of largest size. A coupling is the size of eQVzz/h, for the isotope's tabulated quadrupole moment Q (Stone, IAEA, INDC(NDS)-0833, 2021). A site's number counts its element's sites in the structure's order."], "caution": "Some of these results are doubtful; see the notes after them.", "values": {"sites": {"Ba1": {"Vzz_1e21_V_per_m2": 2.08, "asymmetry": 0.49, "isotope": "137Ba", "quadrupole_coupling_size_MHz": 11.9, "highest_NQR_line_MHz": 6.17}, "Ba2": {"Vzz_1e21_V_per_m2": -0.58, "asymmetry": 0.24, "isotope": "137Ba", "quadrupole_coupling_size_MHz": 3.29, "highest_NQR_line_MHz": 1.66}, "Ba3": {"Vzz_1e21_V_per_m2": 1.37, "asymmetry": 0.98, "isotope": "137Ba", "quadrupole_coupling_size_MHz": 7.82, "highest_NQR_line_MHz": 4.49}, "Ca": {"Vzz_1e21_V_per_m2": 0.12, "asymmetry": 0.79, "isotope": "43Ca", "quadrupole_coupling_size_MHz": 0.115, "highest_NQR_line_MHz": 0.023}, "Mg": {"Vzz_1e21_V_per_m2": 0.44, "asymmetry": 0.15, "Vzz_axis": "along b", "isotope": "25Mg", "quadrupole_coupling_size_MHz": 2.09, "highest_NQR_line_MHz": 0.626}}}, "structure": {"cell": {"a": 6.414, "b": 25.245, "c": 6.403}, "sites": [["Ba", "4c", 0, 0.0655, 0.25], ["Ba", "4c", 0, 0.2498, 0.25], ["Ba", "4c", 0, 0.4323, 0.25], ["Ca", "4c", 0, 0.8429, 0.25], ["Mg", "4c", 0, 0.6607, 0.25]], "relaxed_in": "r²SCAN", "starting_structure": "a calculated one from the Alexandria database"}, "ground_state": {"method": "r²SCAN", "program": "dft", "energy_above_hull_meV_per_atom": 75, "magnetic_order": "antiferromagnetic"}, "notes_on_the_results": {"notes": ["The run for the nuclei lost most of the crystal's weak moments, so its values aren't those of the magnetic state.", "At Ba1, Ba2, Ba3 and Ca, a coarser mesh of k-points may change the gradient by up to a quarter, or by 0.04 × 10²¹ V/m² where it is small.", "Where the asymmetry is near 1, Vzz's sign and axis say little.", "The remaining notes are on the crystal's structure and ground state.", "Only some starts reach its moments, and DFT often gives such a metal moments that the real one lacks, so this one's may not be real."]}, "run_times": {"this_property": ["r²SCAN single point with electric field gradients, 2 runs (20 atoms, spin-polarised): 4.0 min (80 k-points) and 5.2 min (196 k-points) on 16 vCPUs (AMD EPYC)."]}}